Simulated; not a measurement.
{"formula": "Rb5US6", "space_group": "C2/m", "property": "band gap", "method": {"name": "HSE06, without phonons or spin–orbit coupling", "program": "dft", "known_error": "We have no test on such magnets, and in our tests on 44 magnetic insulators of 3d metals HSE06 missed the measured gap by 0.7 eV on average."}, "notes": ["The least direct gap is taken within one spin.", "Spin–orbit coupling, which is left out, splits the 5f bands of uranium, and may change this gap markedly.", "HSE06 with spin–orbit coupling isn't set up here for magnets.", "Coordinates of k are in the reciprocal axes of the conventional cell.", "The remaining notes are on the crystal's structure and ground state.", "r²SCAN+rVV10 can give a metal moments that are too large, or that the real one lacks, and can choose the wrong order."], "values": {"band_gap_eV": 0.19, "gap_type": "indirect", "valence_top_at": "zone-boundary point k = (0, 1, 0.5)", "conduction_bottom_at": "Γ", "least_direct_gap_eV": 0.29, "least_direct_gap_at": "zone-boundary point k = (0, 1, 0)", "band_gap_with_spin_orbit_eV": null, "sizes_of_the_largest_moments_within_atomic_spheres_μB": {"U": 0.27, "S": 0.23}}, "structure": {"cell": {"a": 7.958, "b": 13.545, "c": 7.667, "beta": 110.32}, "sites": [["Rb", "2a", 0, 0, 0], ["Rb", "4g", 0, 0.3181, 0], ["Rb", "4h", 0, 0.164, 0.5], ["U", "2d", 0, 0.5, 0.5], ["S", "4i", 0.3116, 0, 0.7107], ["S", "8j", 0.2019, 0.3654, 0.7049]], "relaxed_in": "r²SCAN+rVV10", "starting_structure": "a calculated one from the Alexandria database"}, "ground_state": {"method": "r²SCAN+rVV10", "program": "dft", "energy_above_hull_meV_per_atom": 70, "band_gap_eV": 0.0, "band_gap_with_spin_orbit_eV": 0.0, "magnetic_order": "ferromagnetic"}, "notes_on_the_results": {"notes": ["Both edges belong to the minority spin.", "The remaining notes are on the crystal's structure and ground state.", "The ground state's Fermi level lies about 0.2 eV below a gap of about 1.1 eV, with 1 hole between them for every 12 atoms."]}, "run_times": {"this_property": ["HSE06 single point with band energies, 2 runs (12 atoms, 36 k-points, spin-polarised): 4.0 min (bands at 10 k-points) and 7.0 min (bands at 5 k-points) on 16 vCPUs.", "PBEsol+U single point, 4 runs (12 atoms, 8 k-points, spin-polarised): 21 to 30 s each on 4 vCPUs, summing to 1.7 min.", "PBEsol+U search for the lowest filling of the orbitals (12 atoms, 8 k-points, spin-polarised, light settings): 42 s on 4 vCPUs (Intel Xeon).", "HSE06 single point (12 atoms, 36 k-points, spin-polarised): 4.4 min on 16 vCPUs (Intel Xeon).", "Together these used 4.3 vCPU-hours."]}}